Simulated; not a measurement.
{"formula": "Tl2SnF4", "space_group": "P2_1/m", "property": "orbital make-up of the electronic states", "method": {"name": "r²SCAN, with Löwdin's projections of the states", "program": "our DFT code", "known_error": "In our tests on 61 crystals, our DFT code and VASP agreed within 0.05 eV on a centre and 1 point on a share nine times in ten, but another choice of orbitals often changes a share by 10 to 60% of itself, and typically moves a centre by 0.1 eV, or by 0.3 for an early metal's d and 0.7 for a metal's p."}, "notes": ["Our DFT code projects the states on free atoms' orbitals, made orthogonal by Löwdin's method, and our own script averages over energy, so counts and shares are approximate.", "A shell's centre is the mean energy of the middle 80% of its filled states, over all its element's atoms, and its marks are the means around their 10% and 90% points. Its count includes its share of the bonds, so a formally empty shell has one too.", "What a shell has below the lowest energy that is counted, as in the 2s bands of N, O and F, is left out, so its count can be short.", "Energies are from the valence-band top, and states are counted down to −12 eV, or −17 for Tl 6s and Sn 5s. A shell may have gaps between its marks, so its centre is a mean and needn't be a level. Weight in a distant band can pull a mark far out, and the centre too.", "The shares of the highest filled and the lowest empty state are means over any states that are degenerate with them. Those within 0.3 eV can differ, since a flatter band nearby can outweigh that state.", "The rest of the states lies in shells that aren't named, such as most elements' outer s, or in no orbital, as between the atoms.", "These states are calculated without spin–orbit coupling, which would split Sn 5p and Tl 6p.", "The remaining notes are on the crystal's structure and ground state.", "Without spin–orbit coupling, the gap in r²SCAN of a halide of Tl or Pb is typically about 10% too narrow."], "structure": {"cell": {"a": 6.515, "b": 6.106, "c": 7.936, "beta": 115.44}, "sites": [["Tl", "2e", 0.1066, 0.25, 0.1611], ["Tl", "2e", 0.7581, 0.25, 0.5137], ["Sn", "2e", 0.3958, 0.25, 0.8444], ["F", "2e", 0.3387, 0.25, 0.571], ["F", "2e", 0.7602, 0.25, 0.8512], ["F", "4f", 0.1294, 0.0136, 0.74]], "relaxed_in": "r²SCAN", "starting_structure": "a calculated one from the Alexandria database"}, "values": {"filled_shells": {"Tl 6s": {"electrons_per_atom": 1.8, "centre_eV": -3.33, "lower_mark_eV": -5.7, "upper_mark_eV": -1.4}, "Tl 6p": {"electrons_per_atom": 0.5, "centre_eV": -3.79, "lower_mark_eV": -5.7, "upper_mark_eV": -1.5}, "Sn 5s": {"electrons_per_atom": 1.6, "centre_eV": -3.96, "lower_mark_eV": -7.3, "upper_mark_eV": -0.3}, "Sn 5p": {"electrons_per_atom": 1.0, "centre_eV": -3.6, "lower_mark_eV": -5.5, "upper_mark_eV": -0.6}, "F 2p": {"electrons_per_atom": 5.6, "centre_eV": -3.98, "lower_mark_eV": -5.8, "upper_mark_eV": -2.4}}, "shares_within_0.3_eV_of_the_valence_band_top_percent": {"Sn 5s": 48, "F 2p": 31, "Sn 5p": 12, "Tl 6p": 4, "Tl 6s": 4, "the rest": 2}, "shares_within_0.3_eV_of_the_conduction_band_bottom_percent": {"Sn 5p": 58, "Tl 6p": 20, "F 2p": 12, "Sn 5s": 2, "Tl 6s": 1, "the rest": 7}, "shares_of_the_highest_filled_state_percent": {"Sn 5s": 53, "F 2p": 32, "Sn 5p": 11, "Tl 6s": 2, "Tl 6p": 1, "the rest": 1}, "shares_of_the_lowest_empty_state_percent": {"Sn 5p": 56, "Tl 6p": 22, "F 2p": 15, "the rest": 7}}, "ground_state": {"method": "r²SCAN", "program": "our DFT code", "energy_above_hull_meV_per_atom": 43, "magnetic_order": "none"}, "run_times": {"this_property": ["Our DFT code, r²SCAN single point with density of states (14 atoms, 80 k-points, 720-point k-mesh for the density of states): 17 s on 16 vCPUs (AMD EPYC)."]}}